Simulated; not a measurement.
{"formula": "Ag8Sn3", "space_group": "C2/m", "property": "electric field gradients and quadrupole couplings", "method": {"name": "r²SCAN", "program": "dft", "known_error": "In our tests on 74 crystals, 83 quadrupole couplings of various elements lay typically 10% from the measured ones, and within 25% four times in five, though small ones can be far off."}, "notes": ["The gradients are for atoms at rest. Vzz is the tensor's principal value of largest size. A site's number counts its element's sites in the structure's order.", "Spin–orbit coupling is left out, which can move the gradients at and beside Sn. In our tests it moved some heavy elements' by next to nothing, and Bi's in Bi₂Se₃ by over half.", "The remaining notes are on the crystal's structure and ground state.", "r²SCAN puts grey tin, the reference for Sn, about 0.1 eV per atom too far below white tin, the metal (against the real difference in Mehl et al., arXiv:2010.07168). So a metal's formation energy can be about 0.1 eV too high for each Sn atom, as our fit to measured intermetallics also finds, with a wide scatter. That changes its energy above the hull only where elemental Sn is a competing phase."], "caution": "Some of these results are doubtful; see the notes after them.", "structure": {"cell": {"a": 9.368, "b": 4.238, "c": 10.916, "beta": 103.84}, "sites": [["Ag", "4i", 0.1775, 0, 0.2707], ["Ag", "4i", 0.2755, 0, 0.9112], ["Ag", "4i", 0.3637, 0, 0.5475], ["Ag", "4i", 0.4531, 0, 0.1809], ["Sn", "2a", 0, 0, 0], ["Sn", "4i", 0.0988, 0, 0.6433]], "relaxed_in": "r²SCAN", "starting_structure": "a calculated one from the Alexandria database"}, "values": {"sites": {"Ag1": {"Vzz_1e21_V_per_m2": 0.86, "asymmetry": 0.07, "Vzz_axis": "along its bonds to Ag and Sn"}, "Ag2": {"Vzz_1e21_V_per_m2": 0.89, "asymmetry": 0.35, "Vzz_axis": "along its bonds to Ag and Sn"}, "Ag3": {"Vzz_1e21_V_per_m2": -0.8, "asymmetry": 0.32, "Vzz_axis": "at 13° to its shortest bond (to Sn)"}, "Ag4": {"Vzz_1e21_V_per_m2": -0.75, "asymmetry": 0.5, "Vzz_axis": "at 14° to its shortest bond (to Ag)"}, "Sn1": {"Vzz_1e21_V_per_m2": null}, "Sn2": {"Vzz_1e21_V_per_m2": 4.93, "asymmetry": 0.81}}}, "ground_state": {"method": "r²SCAN", "program": "dft", "energy_above_hull_meV_per_atom": 54, "magnetic_order": "none"}, "notes_on_the_results": {"notes": ["In 10²¹ V/m², Vzz comes out as +1.36 (asymmetry 0.54) at Sn1. That isn't given as a value, since it changes much with the k-points.", "At Ag1, a coarser mesh of k-points changes the gradient by 8%.", "At Ag2, a coarser mesh of k-points changes the gradient by 8%.", "At Ag3, a coarser mesh of k-points changes the gradient by 14%.", "At Ag4, a coarser mesh of k-points changes the gradient by 9%.", "By Löwdin's projections, Ag1's d orbitals hold 9.84 electrons, and dxy + dx²−y² − (dxz + dyz)/2 − dz² is 0.00, with z along the axis of Vzz; Ag2's d orbitals hold 9.84 electrons, and dxy + dx²−y² − (dxz + dyz)/2 − dz² is +0.01, with z along the axis of Vzz; Ag3's d orbitals hold 9.84 electrons, and dxy + dx²−y² − (dxz + dyz)/2 − dz² is +0.01, with z along the axis of Vzz. These counts move charge from anions to cations, so they compare only between sites with like neighbours, and to about 0.03 electron. A positive imbalance makes Vzz more positive, but uneven p orbitals, which aren't counted, often outweigh it.", "At Sn2, a coarser mesh of k-points may change the gradient by up to a quarter, or by 0.04 × 10²¹ V/m² where it is small.", "Where the asymmetry is near 1, Vzz's sign and axis say little."]}, "run_times": {"this_property": ["r²SCAN single point with electric field gradients, 2 runs (11 atoms): 20 s (480 k-points) and 28 s (960 k-points) on 16 vCPUs (AMD EPYC).", "r²SCAN single point (11 atoms, 480 k-points): 32 s on 16 vCPUs (AMD EPYC).", "Together these used 21 vCPU-minutes."]}}